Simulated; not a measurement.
{"formula": "Ca2TiO4", "space_group": "Pnma", "property": "point defect", "of": {"defect": "N on O's site", "site": ["O", "4c", 0.0479, 0.25, 0.7152]}, "method": {"name": "HSE06 supercell at one k-point, with the atoms held where r²SCAN left them after a search in PBEsol, and corrected for its size", "program": "VASP 6.6.1, with our DFT code for the band gap and the permittivities, and pydefect 0.10.1 for the correction"}, "notes": ["In such a compound of Ti, HSE06's gap may be too wide as well as too narrow, and the levels' depths err with it.", "The remaining notes are on the crystal's structure and ground state.", "In a wide-gap oxide of Ti, V, Nb, Ta, Mo or W, the gap in r²SCAN is typically 0 to 15% below the measured edge of absorption, by our tests."], "caution": "Some of these results are doubtful; see the notes after them.", "structure": {"cell": {"a": 11.356, "b": 6.754, "c": 5.39}, "sites": [["Ca", "4a", 0, 0, 0], ["Ca", "4c", 0.2223, 0.25, 0.4929], ["Ti", "4c", 0.4038, 0.25, 0.9351], ["O", "4c", 0.0479, 0.25, 0.7152], ["O", "4c", 0.4071, 0.25, 0.2755], ["O", "8d", 0.1633, 0.5397, 0.2802]], "relaxed_in": "r²SCAN", "starting_structure": "a guess, made by putting other elements into another crystal's structure, and relaxing or resizing it with learned potentials"}, "values": {"host_band_gap_eV": 5.83, "stable_charges": [3, 2, 0, -1], "further_charges_may_be_stable": true, "transition_levels": [{"charges": "+3/+2", "above_valence_band_eV": 1.39, "below_conduction_band_eV": 4.44}, {"charges": "+2/0", "above_valence_band_eV": 1.61, "below_conduction_band_eV": 4.22}, {"charges": "0/-1", "above_valence_band_eV": 2.65, "below_conduction_band_eV": 3.18}]}, "ground_state": {"method": "r²SCAN", "program": "our DFT code", "energy_above_hull_meV_per_atom": 0, "magnetic_order": "none"}, "notes_on_the_results": {"notes": ["Charges from +3 to −1 were calculated, in a supercell of 112 atoms whose images lie 12.7 Å apart. There, at one mean-value k-point, away from Γ, VASP relaxed 20 defect structures with PBEsol, and then, with r²SCAN, the best at each charge that the defect held. A relaxation stops, often at its first step in the second functional, once it is predicted to gain under 4 meV more in the first or 8 meV in the second, and that gain is counted. One that runs out of steps may have up to 50 meV left. The size correction (after Kumagai and Oba) uses a static permittivity of 8.2 to 8.6 by axis. Of three sites it is on the one that is lowest at a charge of −1, by 0.01 and 0.09 eV in PBEsol. Its other charges were started only there, and on another site its levels may differ.", "VASP then ran HSE06 on five of the defect's structures and on the perfect cell, with the atoms held. Those are the states that were stable in r²SCAN or might become so, and the hybrid hasn't tested any other charge. The valence-band top is the perfect cell's highest level, moved by r²SCAN's step from its k-point to the true top, and the gap of 5.8 eV is HSE06's by our DFT code.", "As the Fermi level rises through the gap, the defect's charge goes from +3 to +2, then 0, then −1. (+3/+2) lies 1.39 eV above the valence-band top and 4.44 eV below the conduction-band bottom. (+2/0) lies 1.61 eV above the valence-band top and 4.22 eV below the conduction-band bottom. It takes more than one electron at once (negative U), and there the charge +1 lies 0.30 eV higher. (0/−1) lies 2.65 eV above the valence-band top and 3.18 eV below the conduction-band bottom.", "At a charge of −1, it has 1 Ti at 1.79 Å and 3 Ca at 2.29 to 2.33 Å, where O had 1 Ti at 1.83 Å and 3 Ca at 2.31 to 2.35 Å. At a charge of 0, with one unpaired electron and 75% of the atoms' spin on one N, it has 1 Ti at 1.91 Å and 3 Ca at 2.37 to 2.41 Å, where O had 1 Ti at 1.83 Å and 3 Ca at 2.31 to 2.35 Å. At a charge of +2, with one unpaired electron and 89% of the atoms' spin on one N and one O, it has 1 O at 1.36 Å, 1 Ti at 2.01 Å and 3 Ca at 2.50 to 2.53 Å, where O had 1 Ti at 1.83 Å and 3 Ca at 2.31 to 2.35 Å, and one O atom has moved 1.4 Å towards the defect's site. At a charge of +3, it has 2 O at 1.46 Å and 1 Ti at 1.96 Å, where O had 1 Ti at 1.83 Å and 3 Ca at 2.31 to 2.35 Å (of which 3 Ca are now 2.69 to 4.02 Å away), and lies 1.7 Å off the site, and one Ti atom has moved 1.6 Å away from the defect's site.", "At a charge of +3, HSE06 leaves a force of 0.7 eV/Å, net of any in the perfect cell, on an atom, so that state might gain up to some tenths of an eV by relaxing.", "Where this defect's charge is +3 or +2, an atom has left its site, or a carrier lies some way off, so the defect has no clear centre. The size correction's point charge is then put at whichever of several places, among the defect's parts, makes the correction largest. One point charge describes so extended a defect only roughly, so those energies and their levels are less sure.", "No charge more positive than +3 was calculated, though it may reach one, so a level may be missing. Only the nearest neighbours are listed, so longer bonds may be left out."], "on_the_method": {"known_error": "Only two deep acceptors' levels were checked, which were 0.06 and 0.13 eV deeper than measured."}}, "run_times": {"this_property": ["Our DFT code, r²SCAN single point (28 atoms, 24 k-points): 15 s on 4 vCPUs (AMD EPYC).", "Our DFT code, HSE06 single point (28 atoms, 18 k-points): 84 s on 16 vCPUs (AMD EPYC).", "Our DFT code, r²SCAN single point with band energies (28 atoms, 64 k-points, bands at 4 k-points): 12 s on 16 vCPUs (AMD EPYC).", "Our DFT code, r²SCAN DFPT Γ-point phonons, permittivity and Born charges with their ground state (28 atoms, 24 k-points, further k-points of its own for the field's response): 58 s on 16 vCPUs (AMD EPYC).", "pydefect, finite-size charge corrections, 26 runs: 2 to 4 s each on 4 vCPUs, summing to 66 s.", "Its runs, timed or not, include those on the perfect crystal, and the semilocal search for the defect's structures."]}}